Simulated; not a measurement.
{"formula": "CeCo2Si2", "space_group": "I4/mmm", "property": "plasma frequency and Fermi velocity", "method": {"name": "r²SCAN", "program": "The DFT code and BoltzTraP2 26.3.1", "known_error": "In our tests on 28 metals, its plasma frequencies missed the measured ones by 13% in the median and were mostly too high, most of all in the magnets Fe and FeSn, at 1.7 and 2.6 times the measured."}, "notes": ["BoltzTraP2 interpolated the bands from 264 irreducible k-points. The sums over the Fermi surface are at 300 K, without spin–orbit coupling. The plasma frequency is Drude's, unscreened. All electrons are taken to have one mean free path λ, which isn't calculated. Correlations that make electrons heavier are left out.", "These are the figures of the magnetic order that is given, and can change much with that order.", "Where Ce's 4f states lie at the Fermi level, their correlation can make the real velocity and plasma frequency far lower.", "The remaining notes are on the crystal's structure and ground state.", "r²SCAN leaves the 4f electron of trivalent Ce at the Fermi level, which can make an insulator a metal. A partly filled 4f shell has several states in r²SCAN, and a calculation can end in one that is up to 0.1 eV per atom above the lowest.", "r²SCAN can give a metal moments that are too large, or that the real one lacks, and can choose the wrong order."], "caution": "The crystal's structure or ground state is in some doubt; see the notes after the results.", "structure": {"cell": {"a": 4.011, "c": 9.487}, "sites": [["Ce", "2a", 0, 0, 0], ["Co", "4d", 0, 0.5, 0.25], ["Si", "4e", 0, 0, 0.3648]], "relaxed_in": "r²SCAN", "starting_structure": "a measured one from the Crystallography Open Database"}, "values": {"plasma_frequency_eV": 3.41, "rms_fermi_velocity_1e5_m_per_s": 2.65, "resistivity_times_mean_free_path_1e-16_ohm_m2": 14.0, "lowest_plasma_frequency_eV": 3.28, "highest_plasma_frequency_eV": 3.64, "resistivity_times_mean_free_path_along_best_axis_1e-16_ohm_m2": 12.3, "resistivity_times_mean_free_path_along_worst_axis_1e-16_ohm_m2": 15.1, "spin_polarisation_of_current_percent": 76}, "ground_state": {"method": "r²SCAN", "program": "dft", "energy_above_hull_meV_per_atom": 0, "magnetic_order": "ferrimagnetic"}, "notes_on_the_results": {"notes": ["The plasma frequency is 3.28 eV in the ab plane and 3.64 along c, with a root mean square of 3.41.", "The resistivity times λ is 15.1 × 10⁻¹⁶ Ω m² in the ab plane and 12.3 along c, with a harmonic mean of 14.0.", "The mean plasma frequency is 3.20 eV for the majority spin and 1.18 eV for the minority spin, which add in squares. In these sums the two spins have 0.55 and 0.41 states per eV and atom, with root-mean-square velocities of 3.28 and 1.41 × 10⁵ m/s. With one relaxation time, the current's spin polarisation is 76%, in favour of the majority spin.", "The remaining notes are on the crystal's structure and ground state.", "Learned potentials relaxed some other structures of this formula and put them higher, and DFT didn't calculate them, so one may still be lower."]}, "run_times": {"this_property": ["r²SCAN single point with band energies (5 atoms, 1,152 k-points, bands at 100 k-points, spin-polarised): 57 s on 4 vCPUs (AMD EPYC).", "r²SCAN single point with band energies, 2 runs (5 atoms, 1,152 k-points, spin-polarised): 18 s (bands at 320 k-points) and 21 s (bands at 264 k-points) on 16 vCPUs (AMD EPYC).", "BoltzTraP2, band interpolation and Boltzmann transport, 2 runs (5 atoms, 11 bands): 12 s (100 irreducible k-points) and 17 s (264 irreducible k-points) on 4 vCPUs (AMD EPYC).", "Together these used 16 vCPU-minutes."]}}